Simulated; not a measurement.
{"material": "amorphous In₀.₇Ti₀.₃O₁.₆₅ on GaN", "family": "amorphous insulators on GaN and silicon carbide", "design": {"channel": "GaN", "host": "In", "guest": "Ti", "share": 0.3, "nitrogen": 0}, "what": "band alignment of amorphous In₀.₇Ti₀.₃O₁.₆₅ on GaN(0001)", "method": "The line-up is the mean of 10 stacks in r²SCAN, and the insulator's edges are the median of 6 vibrating cells in dielectric-dependent PBE0. All were quenched with the learned potential PET-MAD. The channel's edges are HSE06's, with spin–orbit coupling. The code is our DFT code, but for the channel's lattice and spin–orbit shift and the permittivity, which are VASP's. The interfaces are abrupt, with no interlayer. A stack has a gap if r²SCAN gives it over 0.3 eV at its one k-point. The others are averaged in, and the barriers are unsound if they are the majority. The optical permittivity is from r²SCAN in VASP.", "check_against_measurements": {"summary": "Barriers for holes were compared with 18 photoemission values from three groups, mostly of simple oxides on GaN. A change of insulator within one group's values was 0.63 eV off, against 1.03 eV for predicting no change, but among the metal oxides alone it was hardly better than predicting no change. Barriers for electrons failed the same check (1.6 eV off, no better than no change), and oxynitrides, the interface's own dipole and the other properties are unchecked.", "properties": {"barrier for holes": {"bar": "missed, with an error in a change of 0.63 eV, where 0.5 was allowed and predicting no change gives 1.03", "least_change_taken_as_resolved": "0.65 eV"}}, "failed": {"barrier for electrons": "an error in a change of 1.63 eV, against a bar of 0.50 and 1.60 for predicting no change"}}, "known_limit": "Against 12 measured cases on GaN and SiC, ten of this method's conduction edges were within about 0.8 eV, as often high as low. MgO's was about 3 eV too low, and that of an oxide of Al and Ti 1.5 eV too high. So a change in the barrier for electrons between insulators was no better than predicting none.", "caveats": ["By our own rule, a cell is partly crystallised if its cations' strongest Bragg peak is over half a perfect crystal's. Glassy ones have 0.15 to 0.4 of it, and some lie between.", "The hybrid's gaps of these glasses can miss those of real films by about 2 eV either way. Silica's is 9.9 eV against a measured 8.9 (Afanas'ev and Stesmans, 2000), and MgO's barriers on GaN are 2.3 eV for holes and 0.1 for electrons, against a measured 1.2 and 2.8 (Supardan and colleagues, 2019)."], "percent_of_stacks_with_a_gap": 100.0, "channel_gap_ev": 3.154, "values": {"electron_barrier_ev": -0.635, "hole_barrier_ev": 1.113, "insulator_gap_ev": 3.632, "density_g_cm3": 5.661, "optical_permittivity": 4.396}, "standard_errors_of_sampling": {"electron_barrier_ev": 0.084, "hole_barrier_ev": 0.089, "insulator_gap_ev": 0.076, "density_g_cm3": 0.062, "optical_permittivity": 0.052}, "partly_crystallised_but_counted_with_the_rest": {"stacks": "0 of 10", "cells_of_the_glass": "0 of 6"}, "definitions": "The barrier for holes is the channel's valence edge less the insulator's, and that for electrons is the insulator's conduction edge less the channel's. By our own rule, the glass's valence edge passes over one filled level for every 20 anions, which in oxides usually puts it 0.2 to 0.7 eV under the highest, and with nitrogen can put it further. Its conduction edge passes over up to as many empty levels that are spread over fewer than ten atoms.", "run_times": ["r²SCAN and HSE06 on the channel's crystal in our DFT code (4 atoms): 11 s on 16 vCPUs (Intel Xeon).", "melt, quench and vibrations of the glass with PET-MAD, 6 runs (114 atoms): 1,608 to 2,922 s each on 4 vCPUs (AMD EPYC, Intel Xeon).", "r²SCAN relaxation of the glass in our DFT code, 6 runs (114 atoms): 262 to 987 s each on 16 vCPUs (AMD EPYC, Intel Xeon).", "levels of the glass in our DFT code, once with HSE06 and twice with dielectric-dependent PBE0, 6 runs (114 atoms): 445 to 1,328 s each on 16 vCPUs (AMD EPYC, Intel Xeon).", "melt and quench of the insulator on the channel with PET-MAD, 10 runs (291 atoms): 790 to 1,537 s each on 16 vCPUs (AMD EPYC, Intel Xeon).", "r²SCAN relaxation of the stack in our DFT code, 10 runs (381 atoms): 541 to 957 s each on 16 vCPUs (AMD EPYC, Intel Xeon)."]}